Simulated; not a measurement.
{"formula": "LaGaF", "space_group": "R-3m", "property": "spin–orbit splittings at the band edges", "method": {"name": "r²SCAN with spin–orbit coupling", "program": "dft", "known_error": "In our tests on 11 semiconductors with no atom heavier than tellurium, r²SCAN's split-off energies were typically 5% under the measured ones (in Carrier and Wei, arXiv:cond-mat/0403409), while its gaps are usually too narrow, and its spin splittings have had only one test against measurement (Sakano et al., arXiv:1205.3005)."}, "notes": ["The bands, and so the gap, were made self-consistent with spin–orbit coupling, with no atom moved.", "The crystal has an inversion, which with time reversal keeps every level twofold, so no band's spins are split.", "Coordinates of k are in the reciprocal axes of the conventional cell."], "caution": "The crystal's structure or ground state is in some doubt; see the notes after the results.", "values": {"r²SCAN_gap_without_the_coupling_eV": 0.42, "r²SCAN_gap_with_the_coupling_eV": 0.42, "valence_top_at": "near k = (0.1, 0.09, 1.44)", "conduction_bottom_at": "zone-boundary point k = (0, 0.5, 1)", "valence_spin_splitting_meV": 0, "valence_spin_splitting_coefficient_α_eV_Å": 0, "conduction_spin_splitting_meV": 0, "conduction_spin_splitting_coefficient_α_eV_Å": 0}, "structure": {"cell": {"a": 4.206, "c": 24.133}, "sites": [["La", "6c", 0, 0, 0.0923], ["Ga", "6c", 0, 0, 0.3476], ["F", "6c", 0, 0, 0.1959]], "relaxed_in": "r²SCAN", "starting_structure": "a calculated one from the Alexandria database"}, "ground_state": {"method": "r²SCAN", "program": "dft", "energy_above_hull_meV_per_atom": 40, "magnetic_order": "none"}, "notes_on_the_results": {"notes": ["Without the coupling, neither edge is a threefold level that lies clear of the other bands, so no split-off energy is given.", "The remaining notes are on the crystal's structure and ground state.", "In r²SCAN, a gap as narrow as this crystal's is often half the real one, or less."]}, "run_times": {"this_property": ["r²SCAN+SOC single point with band energies (6 atoms, 196 k-points, with a search for the band edges over many further k-points): 7 s on 16 vCPUs (AMD EPYC)."]}}